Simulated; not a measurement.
{"formula": "Tl3Bi(PO4)2", "space_group": "P-3m1", "property": "effective masses", "method": {"name": "r²SCAN without spin–orbit coupling or phonons, as the bare bands' conductivity masses, averaged over each edge's carriers at 300 K", "program": "The DFT code and BoltzTraP2 26.3.1", "known_error": "Without spin–orbit coupling, masses in compounds of Tl, Pb, Bi, Po or At can be far off, and in our tests on two lead chalcogenides were about four times the measured ones or more."}, "notes": ["A carrier's mass is the harmonic mean over directions.", "The distance to the next band is the least at one k-point, among the states within 0.1 eV of the edge.", "Spin–orbit coupling on its heavy atoms can change the masses markedly.", "Coordinates of k are in the reciprocal axes of the conventional cell.", "The remaining notes are on the crystal's structure and ground state.", "With spin–orbit coupling a gap in r²SCAN is usually too narrow, so it needn't be nearer the real one than the gap without."], "caution": "Some of these results are doubtful; see the notes after them.", "structure": {"cell": {"a": 5.749, "c": 8.153}, "sites": [["Tl", "1a", 0, 0, 0], ["Tl", "2d", "1/3", "2/3", 0.235], ["Bi", "1b", 0, 0, 0.5], ["P", "2d", "1/3", "2/3", 0.7385], ["O", "2d", "1/3", "2/3", 0.925], ["O", "6i", 0.1862, 0.8138, 0.6752]], "relaxed_in": "r²SCAN", "starting_structure": "a calculated one from the Alexandria database"}, "values": {"electron_mass_mₑ": 1.1, "electron_masses_by_direction_mₑ": {"in the ab plane": 0.88, "along c": 2.0}, "electron_density_of_states_mass_mₑ": 3.6, "effective_density_of_conduction_states_at_300_K_per_cm3": 1.7e+20, "conduction_bottom_at": "near k = (0.47, 0, 0.28)", "distance_to_the_next_conduction_band_eV": 0.0, "hole_mass_mₑ": 2.0, "hole_masses_by_direction_mₑ": {"in the ab plane": 2.0, "along c": 2.0}, "hole_density_of_states_mass_mₑ": 5.4, "effective_density_of_valence_states_at_300_K_per_cm3": 3.2e+20, "valence_top_at": "near k = (0.18, 0.4, 0.5)", "distance_to_the_next_valence_band_eV": 0.04}, "ground_state": {"method": "r²SCAN", "program": "dft", "energy_above_hull_meV_per_atom": 63, "magnetic_order": "none"}, "notes_on_the_results": {"notes": ["HSE06 puts the valence top at L, so the holes' masses may differ from these.", "With spin–orbit coupling the conduction bottom is at Γ, so the electrons' masses may differ from these.", "The remaining notes are on the crystal's structure and ground state.", "Without spin–orbit coupling, a wide gap in r²SCAN of an oxide of Bi is typically within about 10% of the measured edge of absorption."]}, "run_times": {"this_property": ["r²SCAN single point with band energies, 2 runs (14 atoms, 48 k-points): 7 s (bands at 2 k-points) and 16 s (bands at 32 k-points) on 4 vCPUs (Intel Xeon).", "r²SCAN single point with band energies, 4 runs (14 atoms, 48 k-points): from 8 s (bands at 176 k-points) to 18 s (bands at 320 k-points) on 16 vCPUs (Intel Xeon), summing to 55 s.", "BoltzTraP2, band interpolation and Boltzmann transport (14 atoms, 7 bands, 436 irreducible k-points): 9 s on 4 vCPUs (AMD EPYC).", "Together these used 17 vCPU-minutes."]}}